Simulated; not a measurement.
{"formula": "Tm2ZnS4", "space_group": "Pnma", "property": "relaxed structure and ground state", "method": {"name": "PBEsol", "program": "VASP 6.6.1", "in_general": "The crystal is relaxed with density functional theory in VASP, a plane-wave PAW code, using PBEsol, a GGA functional, with spin. DFT starts from a learned potential's guess (PET-MAD or PET-OMat) where that lies near the starting structure, and from the starting structure too where the guess goes far. A few collinear magnetic orders are tried wherever a moment survives, and the relaxation keeps the starting symmetry unless such an order lowers it. All this is at 0 K, for perfectly ordered crystals, without zero-point energy, spin–orbit coupling, a Hubbard U or long-range dispersion forces. VASP gives the energies, forces and stresses, and our own optimiser moves the atoms and the cell, with the stress corrected for the finite cutoff.", "caveats": ["Tm's empty 4f level may really lie below the conduction band, and narrow the gap.", "Holding 4f in the core can leave false steps in formation energy against La and Lu, which keep it in the valence. We haven't measured them in PBEsol. A frozen 4f shell overstates the lanthanides' contraction. In our r²SCAN tests against measured cells, insulators' volumes were typically 2% too large with Pr or Nd and 1 to 2% too small with Dy to Tm, against 0.5% too large with Y, La or Lu.", "Our PAW files hold the 4f electrons of Tm in the core, as those of a trivalent ion, so its 4f moments and levels are left out unless a method treats that shell by name."]}, "notes": ["Tm is calculated as trivalent, with its 4f electrons held in the core, so their moment and levels are left out.", "Holding 4f in the core can leave false steps in formation energy against La and Lu, which keep it in the valence. We haven't measured them in PBEsol. A frozen 4f shell overstates the lanthanides' contraction. In our r²SCAN tests against measured cells, insulators' volumes were typically 2% too large with Pr or Nd and 1 to 2% too small with Dy to Tm, against 0.5% too large with Y, La or Lu. Tm's empty 4f level may really lie below the conduction band, and narrow the gap."], "structure": {"cell": {"a": 13.197, "b": 7.693, "c": 6.203}, "sites": [["Tm", "4a", 0, 0, 0], ["Tm", "4c", 0.2354, 0.25, 0.496], ["Zn", "4c", 0.4085, 0.25, 0.9083], ["S", "4c", 0.0716, 0.25, 0.7451], ["S", "4c", 0.4101, 0.25, 0.2741], ["S", "8d", 0.1689, 0.5112, 0.2419]], "relaxed_in": "PBEsol", "starting_structure": "a measured one from the Crystallography Open Database", "before_relaxation": {"space_group": "Pnma", "cell": {"a": 13.308, "b": 7.769, "c": 6.285}, "sites": [["Tm", "4a", 0, 0, 0], ["Tm", "4c", 0.2335, 0.25, 0.4944], ["Zn", "4c", 0.4074, 0.25, 0.9141], ["S", "4c", 0.0703, 0.25, 0.745], ["S", "4c", 0.41, 0.25, 0.279], ["S", "8d", 0.1682, 0.5129, 0.2421]]}}, "values": {"volume_Å3_per_atom": 22.49, "density_g_per_cm3": 5.61, "formation_energy_eV_per_atom": -1.722, "band_gap_eV": 2.19, "least_direct_gap_eV": 2.19, "magnetic_order_without_4f_moments": "none"}, "measured": ["Measured at an unlisted temperature: a = 13.308 Å, b = 7.769 Å and c = 6.285 Å (Lemoine et al., Acta Crystallographica C, 1990; COD 9007748). The relaxed volume is 3.1% smaller. In the measured cell, the relaxed fractional coordinates put every atom within 0.04 Å of its measured place."], "notes_on_the_results": {"notes": ["Relaxed Tm₂ZnS₄: space group Pnma, 28 atoms in the primitive cell, 22.49 Å³ per atom, 5.61 g/cm³", "Neighbours: Tm1 has 6 S (4 at 2.66 and 2 at 2.69 Å) [TmS₆ octahedron, angles 84 to 96°]. Tm2 has 6 S (1 at 2.66, 1 at 2.69 and 4 at 2.70 Å) [TmS₆ octahedron, angles 84 to 96°]. Zn has 4 S (1 at 2.27, 2 at 2.34 and 1 at 2.35 Å) [ZnS₄ tetrahedron, angles 103 to 116°]. S1 has 1 Zn at 2.35 Å and 3 Tm at 2.66 Å. S2 has 1 Zn at 2.27 Å and 3 Tm (2 at 2.66 and 1 at 2.69 Å). S3 has 1 Zn at 2.34 Å and 3 Tm (1 at 2.69 and 2 at 2.70 Å). The shortest Tm–Zn distance is 3.40 Å and Tm–Tm 3.85 Å.", "Formation energy: −1.722 eV per atom, from hcp Tm (space group P6_3/mmc), hcp Zn (space group P6_3/mmc) and orthorhombic S₈ (space group Fddd).", "Magnetism: no moments survive from a start with parallel spins. Tm's 4f moment is left out, since its 4f electrons are held in the core.", "Band gap (PBEsol): 2.19 eV, direct, at Γ."]}, "run_times": {"this_calculation": ["The learned potential PET-OMat, first guess at the structure, which DFT may not use (28 atoms): 7 s on 4 vCPUs (Intel Xeon).", "VASP, PBEsol single point, 2 runs (28 atoms): 1.7 min (36 k-points) and 2.0 min (8 k-points, spin-polarised, light settings) on 32 vCPUs.", "The learned potential PET-OMat, finite-difference Hessian to precondition DFT's relaxation (28 atoms): 9 s on 4 vCPUs (Intel Xeon).", "VASP, PBEsol relaxation (28 atoms, 8 k-points, 3 steps): 2.4 min on 32 vCPUs (Intel Xeon).", "VASP, PBEsol single point with band energies (28 atoms, 18 k-points, bands at 40 k-points): 3.5 min on 32 vCPUs (Intel Xeon).", "Together these used 5.1 vCPU-hours."]}}